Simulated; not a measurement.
{"step": "MoI2* + H* → MoI* + HI*", "face": "Mo(321)", "about": "Part of a network of reactions for the thermal atomic layer deposition of Mo on itself. The slab was cut from the crystal at rev-vdW-DF2's lattice (a = 3.149 Å), and is 8.2 Å thick, with its lowest 45% of atoms held. It has narrow (110) terraces, between close-packed steps. In rev-vdW-DF2's tests of this slab with Cl, CO and an adatom, a finer k-mesh than the energies' moved an energy of adsorption by up to 0.02 eV (0.9%), a wider cell (where the site was the same) by 0.010 eV (0.5%), and more held layers by 0.007 eV (0.4%), where the percentages are of those energies' mean size.", "method": "Plane-wave PAW DFT in our DFT code. rev-vdW-DF2 made the structures and vibrations, from starts that learned potentials proposed, and r²SCAN+rVV10, optB88-vdW and RPBE are single points on those structures. optB88-vdW is close kin to rev-vdW-DF2, so their agreement shows little, and RPBE has no dispersion, so it binds large fragments too weakly. A star marks what is adsorbed. Each fragment is alone in its cell on a clean face, where a film that grows is crowded and rough. Energies are electronic, with no zero-point energy unless they say so. The slab is Mo66, with its lowest 30 atoms held, in a cell of 1.11 nm² by 30 Å, with a dipole correction. Its k-mesh is 2×2 shifted for structures and 3×3 for energies, which are extrapolated from a Gaussian smearing of 0.2 eV. Each energy had a search for lower electronic states. rev-vdW-DF2's also tested for a magnet, and the other methods have spin only where it found one. Wavenumbers are with the slab held still, so by the reduced mass the stretch of a bond to one of its atoms is too low, by up to about half where that atom is much the lighter. Reactants and products are each at their lowest found, and apart, from runs that aren't among those timed here. Atoms count as bonded within 1.22 times the sum of their covalent radii plus 0.1 Å, and hollows of different stacking aren't told apart.", "search": "The learned potential PET-MAD began 36 scans and 80 guesses with the bonds half made, and refined the lowest. DFT tried 1 of the lowest paths, and a lower one may exist. Moves between sites and conformers are taken to be faster than the step. One calculator jumped between all these structures, which is the likely cause of any warning on its trajectory's energy.", "known_errors": ["Against 15 barriers of small molecules on Ru, Rh, Ir and NiAl, derived from measurements (three are those of functionals that match molecular beams, one of them RPBE), the mean absolute error was 0.41 eV (46% of the mean size) in rev-vdW-DF2, 0.50 (55%) in r²SCAN+rVV10, 0.35 (39%) in optB88-vdW and 0.16 (18%) in RPBE. On average rev-vdW-DF2 put the 7 from the gas 0.56 eV (77%) too low, the 5 splittings on the surface 0.29 eV (31%) too low and the 3 recombinations 0.28 eV (22%) too high. In rev-vdW-DF2, 29 differences between them of over 0.2 eV (0.87 on average) were 58% off, and 86% had the right sign. So rev-vdW-DF2 missed our pass mark (0.2 eV and 25%, with differences under 50% off and 85% right in sign). RPBE met it. Trends between faces are barely tested. No measured case had a halogen, a precursor or a large ligand, or was on Mo or a silicide.", "In all 26 whole reactions that were checked against tabulated enthalpies (of metal halides, carbonyls and RuO₄), all four methods put the way from the gaseous precursor to the film too far uphill, by a mean 1.6 to 1.9 eV a molecule (47% to 57% of the mean size). Their spread doesn't show this error, and how it's shared among the steps is unknown.", "A random 162 steps were searched again on PET-MAD alone, about three times as hard and from another seed. In rev-vdW-DF2 its top was over 0.1 eV lower (about 14% of a typical barrier) in 24, and that much higher in 11. Only 10 of the lower ones were converged saddles that lead to the products, and those were at most 0.5 eV lower.", "As a test of the program alone, VASP made r²SCAN+rVV10 single points on the same structures for 1099 steps of smaller fragments without spin. Its barriers differed from our DFT code's by a mean 0.004 eV (0.6% of their mean size), and by at most 0.03."], "outcome": "On the lowest proposed path DFT found no saddle, and its products relaxed straight back to the reactants. The path may rise further, so the barrier is a lower bound for it. The top is no stationary point: DFT relaxed it with its reacting coordinates held where PET-MAD's path was highest, and with springs on any other bond within the adsorbate that was about to part.", "top_above_the_reactants_eV": {"r²SCAN+rVV10": 2.21, "optB88-vdW": 2.08, "RPBE": 2.07}, "reaction_energy_eV": {"rev-vdW-DF2": 2.52, "r²SCAN+rVV10": 2.79, "optB88-vdW": 2.52, "RPBE": 2.45, "range": "0.34 eV, 13% of their mean size (0.27 eV without RPBE)", "signs": "agree"}, "rates": {"about": "By transition-state theory, at kT/h over the highest in free energy of the top and the two sides, with no tunnelling, diffusion or count of equivalent paths. Where two fragments meet, a constant is per site, and is to be multiplied by both coverages. The adsorbate's atoms vibrate harmonically on a rigid slab, with imaginary modes and those under 50 cm⁻¹ raised to that, which understates the entropy of what is loosely bound.", "°C": [200, 300, 400], "forward": {"rev-vdW-DF2_zero_point_change_to_the_top_eV": -0.05, "rev-vdW-DF2_prefactor_over_the_top_at_300_°C_per_s": "6.0e+12", "log10_rate_constant_per_s": {"rev-vdW-DF2": [-13.4, -8.6, -5.3], "r²SCAN+rVV10": [-16.3, -11.1, -7.4], "optB88-vdW": [-13.4, -8.6, -5.3], "RPBE": [-12.6, -8.0, -4.7], "range": [3.7, 3.1, 2.7], "range_without_RPBE": [2.9, 2.5, 2.1]}}, "backward": "In every method its free energy only falls, so it's at the theory's ceiling of kT/h, about 1e13 per s."}, "in_rev-vdW-DF2": {"apart": {"MoI2*": "Mo to 6 Mo; I to 2 Mo; I to 3 Mo", "H*": "H to 2 Mo", "MoI*": "Mo to 6 Mo; I to 2 Mo", "HI*": "I to 2 Mo"}, "along_the_path": {"before": {"eV_against_the_top_on_the_structures_mesh": -1.76, "parting_Mo1–I2_Å": 2.85, "forming_I2–H4_Å": 3.26, "bonded": "Mo to 6 Mo; I to 1 Mo; I to 3 Mo; H to 3 Mo"}, "top": {"eV_against_the_top_on_the_structures_mesh": 0.0, "parting_Mo1–I2_Å": 4.72, "forming_I2–H4_Å": 1.76, "bonded": "Mo to 6 Mo; I to 2 Mo; I to 3 Mo; H to 3 Mo"}}, "at_the_top": {"bonds_to_the_slab_Å": {"Mo1–Mo(s)": [2.42, 2.52, 2.79, 2.82, 3.0, 3.09], "I2–Mo(s)": [2.85, 2.93], "I3–Mo(s)": [2.92, 2.93, 3.0], "H4–Mo(s)": [2.01, 2.17]}, "own_bonds_Å": {"Mo1–I3": 3.17, "I2–H4": 1.76}, "bader_charge_e": -0.97, "bader_charges_e": {"Mo1": -0.02, "I2": -0.22, "I3": -0.45, "H4": -0.28}, "work_function_eV": {"clean": 4.45, "with_it": 4.25}, "d_band_centre_of_the_bonded_atoms_when_clean_eV": -0.18, "largest_move_of_a_slab_atom_Å": 0.13, "wavenumbers_cm-1": "207i 65i 41 56 86 96 104 114 156 210 560 1336", "structure_Å": "Mo1 0.00 0.00 0.70; I2 -4.34 0.02 2.55; I3 0.92 2.70 2.08; H4 -4.75 -0.64 0.96; Mo(s) -0.97 0.08 -1.51; Mo(s) 1.07 -1.83 -1.43; Mo(s) 2.01 0.56 -0.72; Mo(s) -0.04 2.46 -0.68; Mo(s) -2.93 -0.77 0.11; Mo(s) -0.93 -2.55 0.05; Mo(s) -5.03 1.19 0.05; Mo(s) 3.00 2.94 0.04; Mo(s) 0.93 4.89 0.04; Mo(s) -5.93 -1.26 -0.75"}}, "notes": ["In rev-vdW-DF2, r²SCAN+rVV10, optB88-vdW, RPBE the top lies below the reactants or the products, so the barrier is only the rise to the higher of those."], "run_times": ["a search for a fragment's poses with the learned potential PET-MAD (69 atoms): 295 s on 16 vCPUs (Intel Xeon).", "a search for a step's saddles with the learned potential PET-MAD (70 atoms): 1,000 s on 16 vCPUs (AMD EPYC).", "rev-vdW-DF2 search for a saddle and its ends in our DFT code, with the learned potential PET-MAD choosing the steps (70 atoms): 969 s on 16 vCPUs (AMD EPYC).", "rev-vdW-DF2 relaxation of a slab in our DFT code (66 atoms): 29 s on 16 vCPUs (AMD EPYC).", "rev-vdW-DF2 single point on a slab in our DFT code, with a search for lower electronic states, 3 runs (66 to 70 atoms): 36 to 596 s each on 16 vCPUs (AMD EPYC).", "r²SCAN+rVV10 single point on a slab in our DFT code, with a search for lower electronic states, 2 runs (66 to 70 atoms): 148 to 155 s each on 16 vCPUs (AMD EPYC).", "optB88-vdW single point on a slab in our DFT code, with a search for lower electronic states, 2 runs (66 to 70 atoms): 77 to 84 s each on 16 vCPUs (AMD EPYC).", "RPBE single point on a slab in our DFT code, with a search for lower electronic states, 2 runs (66 to 70 atoms): 64 to 65 s each on 16 vCPUs (AMD EPYC).", "rev-vdW-DF2 force constants of an adsorbate by finite differences in our DFT code (70 atoms): 441 s on 16 vCPUs (AMD EPYC)."]}